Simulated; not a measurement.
{"formula": "K2Ag2HgCl6", "space_group": "C2/m", "property": "band gap", "method": {"name": "HSE06, without phonons or spin–orbit coupling, but for the values that name the coupling", "program": "dft", "known_error": "In our tests on 80 compounds of Cu or Ag, HSE06 missed the measured gap by 0.35 eV on average, and was usually too narrow."}, "notes": ["The change that spin–orbit coupling makes to the gap is from HSE06 made self-consistent with it.", "Coordinates of k are in the reciprocal axes of the conventional cell."], "structure": {"cell": {"a": 7.336, "b": 12.867, "c": 6.475, "beta": 109.03}, "sites": [["K", "4g", 0, 0.3385, 0], ["Ag", "4h", 0, 0.1862, 0.5], ["Hg", "2a", 0, 0, 0], ["Cl", "4i", 0.196, 0, 0.7593], ["Cl", "8j", 0.2321, 0.1618, 0.2765]], "relaxed_in": "r²SCAN+rVV10", "starting_structure": "a calculated one from the Alexandria database"}, "values": {"band_gap_eV": 3.24, "gap_type": "indirect", "valence_top_at": "zone-boundary point k = (0, 0, 0.5)", "conduction_bottom_at": "Γ", "least_direct_gap_eV": 3.47, "least_direct_gap_at": "Γ", "band_gap_with_spin_orbit_eV": 3.23, "least_direct_gap_with_spin_orbit_eV": 3.45}, "ground_state": {"method": "r²SCAN+rVV10", "program": "dft", "energy_above_hull_meV_per_atom": 45, "band_gap_eV": 2.22, "band_gap_with_spin_orbit_eV": 2.21, "magnetic_order": "none"}, "run_times": {"this_property": ["HSE06 single point with band energies, 2 runs (11 atoms): 6 s (18 k-points, bands at 1 k-point) and 26 s (36 k-points, bands at 5 k-points) on 16 vCPUs.", "HSE06+SOC single point with band energies (11 atoms, 18 k-points, bands at 1 k-point): 87 s on 16 vCPUs (Intel Xeon).", "Together these used 32 vCPU-minutes."]}}